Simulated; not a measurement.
{"film": "amorphous In–Zn oxide (In:Zn = 1:3)", "defect": "one added H", "method": "Plane-wave PAW DFT in VASP 6.6.1, with the potentials In_d, Ga_d_GW, Zn, O and H, at 450 eV, in a periodic amorphous cell of about 72 metal atoms, made self-consistent at the one k-point (¼, ¼, ¼). Each run begins with a rough one in PBEsol, which in a charged cell gives a BRMIX warning, as it starts from neutral atoms. Every run is a single point at a structure that r²SCAN relaxed in our DFT code, in a cell that a learned potential had quenched. A defect's structure is a minimum from a search about one site. It needn't be the lowest there, nor its charge the stable one. The cell has one defect for about 100 O, and a uniform background cancels any charge. Its O are matched to the perfect film's by the least movement, which also names any vacant site, and a distance from the defect is from the nearest of that site and its H. r²SCAN and LAK are meta-GGAs, and HSE06 is a screened hybrid. A shift is a core electron's binding energy, as XPS sees it, less its element's mean in the perfect cell. An initial-state shift has no hole, and is that of the depth of r²SCAN's 1s level, for the metals too. A shift with the hole comes from the cost in total energy of taking an electron from one atom's O 1s, In 3d, Ga 2p or Zn 2p shell and out of the cell, while the valence electrons relax, without spin, and the atoms and the other core electrons are held. That cost less the 1s level's depth is set against its mean over eight O, or two atoms of that metal, drawn at random from the perfect cell, and the difference is added to the initial-state shift. A defect's cell is aligned with the perfect one on the levels of the half of the atoms that lie furthest from the defect. The atoms described are any hydroxyl's O, the nearest metal to any H on metal and, where electrons are trapped, the nearby metal or pair of metals whose spheres gain most s electrons in r²SCAN. Beside an H, those must also match the metals that hold the electrons in our DFT code. If that leaves no O or no metal, the most changed one is added, which is that within 4 Å whose 1s level the defect moves most, up or down. In, Ga and Zn count as bonded to O within 2.65, 2.35 and 2.5 Å, and to H within 2.45, 2.2 and 2.25, and H to O within 1.3.", "film's_making": "The film is modelled by 7 cubic, periodic and stoichiometric cells of 153 atoms, with no surface and no hydrogen of their own. A learned potential cooled each from a melt, at 30 K/ps from 1,900 to 700 K, at no pressure. Most compositions were cooled more slowly, but those like this one then tend to crystallise. 3 more of this film's cells were dropped for beginning to crystallise. r²SCAN relaxed the cells to zero pressure, though a cube keeps a shear stress of about 1 GPa, and aged them: it put a vacancy (neutral, and +2) or a proton at each O, or a hydride beside each metal atom, relaxed, undid that and relaxed again, and kept any form that was over 0.04 eV lower with no O–O or metal–metal bond. A wider search can still find lower ones. A sputtered or ALD film isn't made so, and its structure may differ.", "known_errors": "An initial-state shift can have the wrong sign beside a defect: in our first 450 or so defects, r²SCAN's hole added 0.4 to 1.0 eV at a hydroxyl, and took 0.3 to 1.0 eV from a metal with trapped electrons, 0.2 ± 0.1 from a hydride's metal and 0.1 ± 0.2 from an O beside a vacancy. Beside a charged defect that was alone, with no free carriers, the shifts would be roughly 0.2 eV higher for each positive charge and lower for each negative one, which can be 100% of them, and that isn't added. The few drawn atoms leave the zero of the shifts with a hole unsure by about 0.04 eV, or 8% of a shift of 0.5 eV. In five defects' cells, a cutoff of 600 eV or four k-points moved r²SCAN's shifts by at most 0.01 eV, or 2% of their mean size. Between gases, such shifts were within about 5% of those of PySCF with all electrons, though each metal had only two or three gases. No larger cell was tried, and no second code has repeated a film.", "lab_check": "Against hydroxyls' measured O 1s shifts in eight crystalline hydroxides and oxyhydroxides, r²SCAN's were 14% (0.16 eV) off on average, mostly too small, which passes our bar of 25%. LAK's and HSE06's were 12% off. In amorphous InGaZnO₄, ZnGa₂O₄ and ZnAl₂O₄, seven separations of O 1s from a metal's line, less the same in that metal's own oxide, were 92% (0.23 eV) off in r²SCAN, which misses that bar, though the sources themselves scatter by 0.1 to 0.3 eV. The shifts of metal–metal bonds in GaSe and InSe had the right sign and were 33% too small, but are too few for a test. No shift at a vacancy or a hydride was checked.", "series": "XPS shifts: added H atoms in amorphous In–Zn oxide (In:Zn = 1:3)", "cell": {"name": "cell 3, site 128", "atoms_with_no_defect": "In18 Zn54 O81", "side_Å": 12.39, "film's_density_g/cm³": 6.03}, "charge": "+1", "hydrogen_is": "a hydroxyl", "atoms_within_4_Å_of_the_defect_or_described_below,_by_their_numbers_in_this_cell,_xyz_in_Å": "H 153: 0.00 0.00 0.00; O 129: 0.72 0.63 -0.13; O 125: -1.65 0.13 -1.49; Zn 56: -0.01 1.06 -2.04; Zn 66: 2.26 -0.68 -0.49; Zn 61: 0.59 1.81 1.64; O 150: 1.08 -2.19 -0.84; Zn 65: -1.24 -0.30 2.29; O 109: -1.47 1.59 1.54; Zn 26: -1.98 1.74 -0.33; Zn 44: 0.20 -2.65 0.87; O 128: -1.58 -1.92 1.27; O 98: 0.60 0.12 2.80; In 5: -2.61 -1.44 -0.62; O 108: -0.85 2.84 -1.69; Zn 71: -0.09 -2.63 -2.37; O 115: 3.17 -1.07 1.19; O 84: 3.12 0.76 -1.53; O 74: 1.40 3.31 0.30; Zn 45: 2.08 -1.11 2.91; O 86: 0.93 0.86 -3.66; O 81: -1.69 -3.24 -1.34; Zn 55: 2.66 2.69 -0.98", "about_this_form": ["A wider search in r²SCAN has since found a lower form at this site and charge."], "atoms": [{"line": "O 1s of atom 129", "is": "a hydroxyl's O", "neighbours_(and_how_many_O_each_metal_has)": "Zn at 2.05 Å (4 O), Zn at 2.09 Å (4 O), Zn at 2.13 Å (5 O); H at 0.968 Å", "from_the_defect_Å": 0.97, "in_the_perfect_film": "Zn at 1.97 Å (4 O), Zn at 1.99 Å (4 O), Zn at 2.01 Å (5 O), Zn at 2.02 Å (4 O)", "moved_from_there_Å": 0.56, "initial-state_shift_in_r²SCAN_eV": 0.66, "of_which_the_change_from_the_perfect_film_eV": 1.12, "shift_with_the_hole_eV": {"r²SCAN": 1.42, "LAK": 1.56, "HSE06": 1.45}}, {"line": "Zn 2p of atom 55", "is": "the most changed metal within 4 Å", "neighbours": "O at 1.91, 1.94 and 2.05 Å; nearest metal Zn at 2.74 Å", "from_the_defect_Å": 3.91, "in_the_perfect_film": "O at 2.01, 2.02, 2.02 and 2.18 Å; nearest metal Zn at 2.78 Å", "moved_from_there_Å": 0.43, "initial-state_shift_in_r²SCAN_eV": 1.04, "of_which_the_change_from_the_perfect_film_eV": 0.45, "shift_with_the_hole_eV": {"r²SCAN": 0.96, "LAK": 0.97, "HSE06": 1.02}}], "other_atoms_within_4_Å": {"columns": "the atom (and its neighbours), its distance from the defect in Å, its initial-state shift in r²SCAN, and the change in that from the perfect film, in eV", "rows": ["O 125 (InZn3) 2.22 -0.35 0.05", "Zn 56 (4 O) 2.29 0.18 0.35", "Zn 66 (4 O) 2.41 -0.15 0.40", "Zn 61 (5 O) 2.51 0.10 0.27", "O 150 (Zn4) 2.58 -0.12 0.05", "Zn 65 (4 O) 2.62 0.17 0.09", "O 109 (InZn3) 2.66 -0.03 0.06", "Zn 26 (4 O) 2.66 -0.31 0.08", "Zn 44 (4 O) 2.79 0.00 0.07", "O 128 (InZn3) 2.80 0.59 0.05", "O 98 (Zn4) 2.87 0.09 0.09", "In 5 (5 O) 3.04 0.02 0.03", "O 108 (InZn3) 3.42 0.15 0.17", "Zn 71 (4 O) 3.54 0.19 0.01", "O 115 (Zn4) 3.55 0.04 0.11", "O 84 (Zn4) 3.56 0.34 0.70", "O 74 (InZn3) 3.60 0.65 0.64", "Zn 45 (4 O) 3.74 -0.04 0.06", "O 86 (In2Zn2) 3.88 0.07 0.16", "O 81 (In2Zn2) 3.89 0.04 0.01"]}, "initial-state_shifts_in_r²SCAN_of_the_cell's_80_O_other_than_a_hydroxyl's": {"mean_change_from_the_perfect_film_of_the_11_within_4_Å_eV": 0.19, "greatest_eV": {"here": 0.65, "at_the_same_sites_in_the_perfect_film": 0.59}, "number_over_+0.8_eV": {"here": 0, "at_the_same_sites_in_the_perfect_film": 0}}, "rough_addition_to_the_shifts_beside_the_defect_if_it_were_alone,_with_no_background_or_free_carriers,_as_a_point_charge_in_the_film's_calculated_static_permittivity_eV": 0.2, "mean_seconds_for_one_hole_on_16_vCPUs,_with_the_last_two_starting_from_r²SCAN's_orbitals": {"the start in PBEsol": 264, "r²SCAN": 390, "LAK": 623, "HSE06": 2080}, "run_times": ["r²SCAN ground state, with core levels and field gradients, in VASP, 2 runs (153 to 154 atoms): 263 to 362 s each on 16 vCPUs (AMD EPYC).", "single points with a core hole in r²SCAN, then LAK, then HSE06, in VASP, 2 runs (154 atoms): 2,627 to 4,089 s each on 16 vCPUs (AMD EPYC).", "LAK ground state, with core levels and field gradients, in VASP (154 atoms): 536 s on 16 vCPUs (Intel Xeon).", "HSE06 ground state, with core levels and field gradients, in VASP (154 atoms): 2,693 s on 16 vCPUs (AMD EPYC)."]}